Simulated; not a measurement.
{"step": "Rh(acac)(cod)* → Rh(cyclo[CCH2CH2CHCHCH2CH2CH])(acac)* + H*", "abbreviations": {"acac": "acetylacetonate, C5H7O2", "cod": "1,5-cyclooctadiene, C8H12"}, "face": "Rh(211)", "about": "Part of a network of reactions for the thermal atomic layer deposition of Rh on itself. The slab was cut from the crystal at rev-vdW-DF2's lattice (a = 3.811 Å), and is 8.4 Å thick, with its lowest 50% of atoms held. It has (111) terraces three atoms wide, between (100) steps. In rev-vdW-DF2's tests of this slab with Cl, CO and an adatom, a finer k-mesh than the energies' moved an energy of adsorption by up to 0.02 eV (1.3%), a wider cell (where the site was the same) by 0.006 eV (0.4%), and more held layers by 0.03 eV (1.7%), where the percentages are of those energies' mean size. The clean slab has no moment in rev-vdW-DF2, but r²SCAN+rVV10 has a magnetic state that is 2 meV an atom lower, which isn't used.", "method": "Plane-wave PAW DFT in our DFT code. rev-vdW-DF2 made the structures and vibrations, from starts that learned potentials proposed, and r²SCAN+rVV10, optB88-vdW and RPBE are single points on those structures. optB88-vdW is close kin to rev-vdW-DF2, so their agreement shows little, and RPBE has no dispersion, so it binds large fragments too weakly. A star marks what is adsorbed. Each fragment is alone in its cell on a clean face, where a film that grows is crowded and rough. Energies are electronic, with no zero-point energy unless they say so. The slab is Rh120, with its lowest 60 atoms held, in a cell of 1.78 nm² by 27.5 Å, with a dipole correction. Its k-mesh is 2×2 shifted for structures and 2×2 shifted for energies, which are extrapolated from a Gaussian smearing of 0.2 eV. Each energy had a search for lower electronic states. rev-vdW-DF2's also tested for a magnet, and the other methods have spin only where it found one. Wavenumbers are with the slab held still, so by the reduced mass the stretch of a bond to one of its atoms is too low, by up to about half where that atom is much the lighter. Reactants and products are each at their lowest found, and apart, from runs that aren't among those timed here. For a metal complex that any cycle doses, a whole silane, H2, O2, O3 and N2O, that is only among the forms in which it lands from the gas. Free molecules and solids were relaxed in rev-vdW-DF2 too, in cells and meshes of their own, and each method has one cutoff for them and the slab. Atoms count as bonded within 1.22 times the sum of their covalent radii plus 0.1 Å, and hollows of different stacking aren't told apart.", "search": "The learned potential PET-MAD began 18 scans and 40 guesses with the bonds half made, and refined the lowest, which it also tried at 24 other places. Another learned potential climbed from 32 copies of the lowest tops. A second search began from a low pose of Rh(acac)(cod)* that DFT had relaxed. DFT tried 5 of the lowest paths, and a lower one may exist. Moves between sites and conformers are taken to be faster than the step. One calculator jumped between all these structures, which is the likely cause of any warning on its trajectory's energy.", "known_errors": ["Against 15 barriers of small molecules on Ru, Rh, Ir and NiAl, derived from measurements (three are those of functionals that match molecular beams, one of them RPBE), the mean absolute error was 0.41 eV (46% of the mean size) in rev-vdW-DF2, 0.50 (55%) in r²SCAN+rVV10, 0.35 (39%) in optB88-vdW and 0.16 (18%) in RPBE. On average rev-vdW-DF2 put the 7 from the gas 0.56 eV (77%) too low, the 5 splittings on the surface 0.29 eV (31%) too low and the 3 recombinations 0.28 eV (22%) too high. In rev-vdW-DF2, 29 differences between them of over 0.2 eV (0.87 on average) were 58% off, and 86% had the right sign. So rev-vdW-DF2 missed our pass mark (0.2 eV and 25%, with differences under 50% off and 85% right in sign). RPBE met it. Trends between faces are barely tested. No measured case had a halogen, a precursor or a large ligand, or was on Mo or a silicide.", "In all 26 whole reactions that were checked against tabulated enthalpies (of metal halides, carbonyls and RuO₄), all four methods put the way from the gaseous precursor to the film too far uphill, by a mean 1.6 to 1.9 eV a molecule (47% to 57% of the mean size). Their spread doesn't show this error, and how it's shared among the steps is unknown.", "A random 162 steps were searched again on PET-MAD alone, about three times as hard and from another seed. In rev-vdW-DF2 its top was over 0.1 eV lower (about 14% of a typical barrier) in 24, and that much higher in 11. Only 10 of the lower ones were converged saddles that lead to the products, and those were at most 0.5 eV lower.", "As a test of the program alone, VASP made r²SCAN+rVV10 single points on the same structures for 1099 steps of smaller fragments without spin. Its barriers differed from our DFT code's by a mean 0.004 eV (0.6% of their mean size), and by at most 0.03."], "outcome": "The top is a saddle that was converged on DFT's forces, with a negative curvature along its mode. DFT relaxations from its two sides gave the structures before and after it. Those could stop at 0.05 eV/Å, so either may be a shelf and no true minimum.", "top_above_the_reactants_eV": {"rev-vdW-DF2": 0.27, "r²SCAN+rVV10": 0.3, "optB88-vdW": 0.26, "RPBE": 0.28, "range": "0.04 eV, 14% of their mean size (0.04 eV without RPBE)"}, "top_above_the_free_molecule_eV": {"rev-vdW-DF2": -3.24, "r²SCAN+rVV10": -3.96, "optB88-vdW": -3.19, "RPBE": 0.12, "range": "4.08 eV, 155% of their mean size (0.77 eV without RPBE)", "signs": "differ, but only by RPBE's"}, "reaction_energy_eV": {"rev-vdW-DF2": -0.44, "r²SCAN+rVV10": -0.45, "optB88-vdW": -0.32, "RPBE": -0.3, "range": "0.15 eV, 40% of their mean size (0.13 eV without RPBE)", "signs": "agree"}, "rates": {"about": "By transition-state theory, at kT/h over the highest in free energy of the top and the two sides, with no tunnelling, diffusion or count of equivalent paths. Where two fragments meet, a constant is per site, and is to be multiplied by both coverages. The adsorbate's atoms vibrate harmonically on a rigid slab, with imaginary modes and those under 50 cm⁻¹ raised to that, which understates the entropy of what is loosely bound.", "°C": [200, 300, 400], "forward": {"rev-vdW-DF2_zero_point_change_to_the_top_eV": -0.11, "rev-vdW-DF2_prefactor_over_the_top_at_300_°C_per_s": "1.5e+13", "log10_rate_constant_per_s": {"rev-vdW-DF2": [11.4, 11.8, 12.0], "r²SCAN+rVV10": [11.1, 11.5, 11.8], "optB88-vdW": [11.4, 11.8, 12.1], "RPBE": [11.3, 11.7, 12.0], "range": [0.3, 0.3, 0.3], "range_without_RPBE": [0.3, 0.3, 0.3]}}, "backward": {"rev-vdW-DF2_zero_point_change_to_the_top_eV": 0.07, "rev-vdW-DF2_prefactor_over_the_top_at_300_°C_per_s": "9.0e+12", "log10_rate_constant_per_s": {"rev-vdW-DF2": [4.7, 6.2, 7.2], "r²SCAN+rVV10": [4.3, 5.8, 6.9], "optB88-vdW": [6.0, 7.2, 8.1], "RPBE": [6.0, 7.3, 8.1], "range": [1.7, 1.5, 1.2], "range_without_RPBE": [1.7, 1.4, 1.2]}}, "from_the_gas": {"about": "Of an ideal gas that is trapped at every collision, and then either leaves or takes this step, on 15 sites a nm².", "collisions_per_site_and_s_at_10_Pa": [4600.0, 4200.0, 3800.0], "log10_chance_per_collision": {"rev-vdW-DF2": [0.0, 0.0, 0.0], "r²SCAN+rVV10": [0.0, 0.0, 0.0], "optB88-vdW": [0.0, 0.0, 0.0], "RPBE": [-5.6, -5.6, -5.5], "range": [5.6, 5.6, 5.5], "range_without_RPBE": [0.0, 0.0, 0.0]}}}, "in_rev-vdW-DF2": {"apart": {"Rh(acac)(cod)*": "Rh to 5 Rh; C to 1 Rh (×4); O to 1 Rh (×2); H to 1 Rh", "Rh(cyclo[CCH2CH2CHCHCH2CH2CH])(acac)*": "Rh to 5 Rh; C to 1 Rh (×5); O to 1 Rh; C to 2 Rh (×2); H to 1 Rh", "H*": "H to 2 Rh"}, "along_the_path": {"before": {"eV_against_the_top_on_the_structures_mesh": -0.27, "parting_C18–H19_Å": 1.16, "bonded": "Rh to 5 Rh; O to 1 Rh (×2); C to 1 Rh (×2); C to 2 Rh; H to 1 Rh"}, "top": {"eV_against_the_top_on_the_structures_mesh": 0.0, "parting_C18–H19_Å": 1.59, "bonded": "Rh to 5 Rh; O to 1 Rh (×2); C to 1 Rh (×2); C to 2 Rh; H to 1 Rh"}, "after": {"eV_against_the_top_on_the_structures_mesh": -0.65, "parting_C18–H19_Å": 2.87, "bonded": "Rh to 5 Rh; O to 1 Rh (×2); C to 1 Rh (×2); C to 2 Rh; H to 2 Rh"}}, "at_the_top": {"bonds_to_the_slab_Å": {"Rh1–Rh(s)": [2.61, 2.69, 2.8, 2.89, 3.03], "O7–Rh(s)": [2.26], "C8–Rh(s)": [2.17], "C10–Rh(s)": [2.42], "O15–Rh(s)": [2.01], "C18–Rh(s)": [2.1, 2.15], "H19–Rh(s)": [1.63]}, "own_bonds_Å": {"C2–C6": 1.51, "Rh1–O7": 2.26, "C6–O7": 1.3, "C6–C8": 1.44, "C8–C10": 1.44, "C10–C11": 1.51, "C10–O15": 1.31, "Rh1–C16": 2.14, "C16–C18": 1.47, "C18–C20": 1.52, "C20–C23": 1.55, "Rh1–C26": 2.23, "C23–C26": 1.52, "Rh1–C28": 2.15, "C26–C28": 1.41, "C28–C30": 1.52, "C16–C33": 1.52, "C30–C33": 1.54}, "bader_charge_e": -0.48, "bader_charges_e": {"Rh1": 0.34, "C2": -0.01, "C6": 0.71, "O7": -1.08, "C8": -0.11, "C10": 0.66, "C11": 0.02, "O15": -1.03, "C16": -0.07, "C18": -0.19, "C20": 0.04, "C23": 0.04, "C26": -0.09, "C28": -0.07, "C30": 0.05, "C33": 0.04}, "work_function_eV": {"clean": 5.14, "with_it": 4.25}, "d_band_centre_of_the_bonded_atoms_when_clean_eV": -1.7, "largest_move_of_a_slab_atom_Å": 0.15, "wavenumbers_cm-1": "781i 47 60 70 74 91 106 110 131 143 148 153 174 190 202 204 223 234 258 276 294 298 309 327 354 376 391 408 465 468 499 537 556 570 574 607 634 675 764 786 793 813 826 855 860 861 874 896 949 956 957 968 977 994 997 1001 1041 1073 1119 1138 1157 1169 1190 1197 1202 1214 1260 1277 1297 1299 1317 1328 1332 1339 1340 1343 1400 1406 1408 1415 1419 1421 1428 1431 1445 1451 1812 2826 2874 2888 2896 2907 2915 2916 2927 2929 2968 2971 2976 2979 2988 3008 3023 3049 3084", "structure_Å": "Rh1 0.00 0.00 1.12; C2 2.53 -2.18 2.40; H3 3.30 -2.96 2.27; H4 2.26 -2.15 3.47; H5 1.64 -2.46 1.81; C6 3.05 -0.82 1.99; O7 2.21 0.09 1.60; C8 4.44 -0.56 2.20; H9 5.00 -1.38 2.66; C10 5.14 0.70 2.12; C11 6.59 0.76 2.52; H12 6.66 1.14 3.55; H13 7.13 1.46 1.86; H14 7.08 -0.23 2.46; O15 4.51 1.86 2.03; C16 -0.34 2.00 1.81; H17 0.23 2.60 1.08; C18 -1.80 2.13 1.60; H19 -2.02 3.71 1.60; C20 -2.68 1.71 2.76; H21 -2.30 2.16 3.70; H22 -3.70 2.09 2.62; C23 -2.76 0.17 2.90; H24 -3.10 -0.08 3.93; H25 -3.55 -0.20 2.22; C26 -1.51 -0.65 2.63; H27 -1.74 -1.71 2.43; C28 -0.25 -0.40 3.21; H29 0.37 -1.27 3.41; C30 0.03 0.83 4.06; H31 -0.82 0.99 4.75; H32 0.91 0.64 4.70; C33 0.29 2.07 3.19; H34 1.38 2.17 3.03; H35 -0.04 3.00 3.71; Rh(s) 0.03 1.24 -1.39; Rh(s) 0.58 -1.41 -1.34; Rh(s) 2.44 0.37 -0.63; Rh(s) -2.21 0.83 0.00; Rh(s) -1.63 -1.84 0.02; Rh(s) 4.88 -0.56 0.07; Rh(s) 4.34 2.15 0.04; Rh(s) -2.64 3.45 0.12"}}, "notes": ["Whatever has over nine atoms other than H is in a wider cell than the rest. Each energy is taken against its own cell's clean slab."], "doubts": ["Some of these results are doubtful; see the notes after them."], "notes_on_the_results": {"doubts": ["Rh(cyclo[CCH2CH2CHCHCH2CH2CH])(acac)* has a ring that lies on the slab, and holds its Rh by only one carbon, so it's well on the way to splitting."]}, "run_times": ["a search for a fragment's poses with the learned potential PET-MAD (155 atoms): 2,779 s on 16 vCPUs (AMD EPYC).", "a search for a step's saddles with the learned potential PET-MAD, 2 runs (155 atoms): 912 to 2,253 s each on 16 vCPUs (AMD EPYC, Intel Xeon).", "rev-vdW-DF2 search for a saddle and its ends in our DFT code, with the learned potential PET-MAD choosing the steps, 2 runs (155 atoms): 2,316 to 8,803 s each on 16 vCPUs (AMD EPYC, Intel Xeon).", "rev-vdW-DF2 relaxation of a slab in our DFT code (120 atoms): 124 s on 16 vCPUs (AMD EPYC).", "rev-vdW-DF2 single point on a slab in our DFT code, with a search for lower electronic states, 3 runs (120 to 155 atoms): 92 to 999 s each on 16 vCPUs (AMD EPYC, Intel Xeon).", "r²SCAN+rVV10 single point on a slab in our DFT code, with a search for lower electronic states, 2 runs (120 to 155 atoms): 231 to 391 s each on 16 vCPUs (AMD EPYC).", "optB88-vdW single point on a slab in our DFT code, with a search for lower electronic states, 2 runs (120 to 155 atoms): 144 to 150 s each on 16 vCPUs (AMD EPYC).", "RPBE single point on a slab in our DFT code, with a search for lower electronic states, 2 runs (120 to 155 atoms): 76 to 128 s each on 16 vCPUs (AMD EPYC).", "searches for saddles and their ends with a learned potential, and not DFT (155 atoms): 25 s on one shared H100.", "rev-vdW-DF2 force constants of an adsorbate by finite differences in our DFT code, 6 runs (155 atoms): 2,520 to 4,631 s each on 16 vCPUs (Intel Xeon)."]}